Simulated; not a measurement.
{"formula": "C18H26Cl2N2", "space_group": "P-1", "property": "Bader charges", "method": {"name": "r²SCAN+rVV10, with Bader's analysis of the density", "program": "our DFT code", "known_error": "In our tests on over 100 crystals, our DFT code's and VASP's mean charges of an element differed by 0.01 e in the median, and by about 0.3 e at most, in perchlorates, where our DFT code's match a calculation with all the electrons."}, "notes": ["Sites are numbered by element in the order of the structure's list, and are given only where an element's atoms differ by 0.05 e or more.", "A Bader charge is not an oxidation state: in a salt it's usually smaller, and in an alloy it also counts how the atoms share the space.", "Our own script averages the atoms' charges, and gives any maximum of the density on a bond between two like atoms of a non-metal or metalloid to those atoms.", "The remaining notes are on the crystal's structure and ground state.", "In a crystal of molecules, the gap in r²SCAN+rVV10 was typically 35 to 45% narrower than by G₀W₀ in our tests."], "structure": {"cell": {"a": 5.808, "b": 6.084, "c": 12.891, "alpha": 88.61, "beta": 79.3, "gamma": 73.87}, "sites": [["C", "2i", 0.0095, 0.0731, 0.0426], ["C", "2i", 0.0657, 0.3581, 0.1938], ["C", "2i", 0.088, 0.7813, 0.7765], ["C", "2i", 0.0813, 0.0387, 0.6278], ["C", "2i", 0.1167, 0.9213, 0.8549], ["C", "2i", 0.1819, 0.6166, 0.5902], ["C", "2i", 0.1911, 0.3456, 0.0915], ["C", "2i", 0.2083, 0.799, 0.6629], ["C", "2i", 0.4811, 0.7752, 0.6547], ["H", "2i", -0.0085, 0.6266, 0.5896], ["H", "2i", 0.1149, 0.9355, 0.3647], ["H", "2i", 0.095, 0.4747, 0.2484], ["H", "2i", 0.1081, 0.1706, 0.6763], ["H", "2i", 0.1596, 0.0596, 0.5456], ["H", "2i", 0.2374, 0.0297, 0.8341], ["H", "2i", 0.2732, 0.4455, 0.6136], ["H", "2i", 0.2747, 0.2083, 0.9444], ["H", "2i", 0.2677, 0.6403, 0.5095], ["H", "2i", 0.3185, 0.4452, 0.0652], ["H", "2i", 0.4404, 0.2058, 0.4278], ["H", "2i", 0.428, 0.3942, 0.3201], ["H", "2i", 0.4851, 0.0948, 0.2978], ["N", "2i", 0.1623, 0.2068, 0.0193], ["Cl", "2i", 0.4795, 0.7295, 0.1677]], "relaxed_in": "r²SCAN+rVV10", "starting_structure": "a measured one from the Crystallography Open Database"}, "values": {"mean_charges_e": {"C": 0.12, "H": 0.08, "N": -1.37, "Cl": -0.78}, "charges_of_unlike_sites_e": {"C1": 0.51, "C2": 0.04, "C3": 0.03, "C4": -0.02, "C5": 0.01, "C6": -0.03, "C7": 0.49, "C8": 0.1, "C9": -0.04, "H1": 0.01, "H2": 0.03, "H3": 0.1, "H4": 0.01, "H5": 0.01, "H6": 0.13, "H7": 0.02, "H8": 0.52, "H9": 0.01, "H10": 0.16, "H11": 0.0, "H12": 0.03, "H13": 0.04}, "mean_basin_volumes_Å3": {"C": 9.4, "H": 6.1, "N": 13.6, "Cl": 35.9}}, "ground_state": {"method": "r²SCAN+rVV10", "program": "our DFT code", "energy_above_hull_meV_per_atom": 128, "magnetic_order": "none"}, "notes_on_the_results": {"notes": ["The remaining notes are on the crystal's structure and ground state.", "Its volume ends 6% smaller than in the measured structure from which it began. The calculation leaves out thermal and zero-point expansion."]}, "run_times": {"this_property": ["Our DFT code, r²SCAN+rVV10 single point with Bader charges (48 atoms, 112 k-points): 16 s on 16 vCPUs (AMD EPYC)."]}}